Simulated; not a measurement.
{"material": "amorphous SiO₂/largely crystalline HfO₂ with an oxide layer of 75% Ta and 25% Ce", "family": "dipole layers between amorphous silica and largely crystalline hafnia", "design": {"dopant": "Ce", "codopant": "Ta", "share": 75}, "added_cations_1e14_per_cm2": {"Ce": 1.81, "Ta": 5.44}, "method": "Learned potentials made this structure. NEP89 quenched the two films, and PET-MAD relaxed them, and then, with every mass set to 25 u, melted the middle of the stack at 5000 K, held it at 3200 K for 4.5 ps, cooled it to 1400 K in 9 ps and then to 100 K, and relaxed it. r²SCAN at 500 eV (PAW, Γ point, dipole correction) then relaxed it for up to 12 steps, towards 0.12 eV/Å. Atoms tagged 0 stayed where the potentials put them, and those tagged 2 moved as one body. The undoped stacks' and crystalline oxides' values were calculated beforehand in the DFT code, with the same PAW files. A threshold shift is the vacuum step of a blank, which is the same stack with a layer of HfO₂, less this stack's.", "check_against_measurements": "This method missed its check: for six elements, differences between mean shifts were 0.32 V off, where 0.25 was allowed and predicting no change gives 0.44. That supports a large change's direction, and not its size. The other quantities are unchecked. No measured shift was compared for Ce.", "limits": "There is no silicon channel, gate metal or fixed charge, and the layer was put at the interface by hand. The potentials have no explicit long-range electrostatics. PET-MAD's energies favour large dipoles more than r²SCAN's do, so it probably exaggerates differences between layers. The slab's free faces can set its gap. The melt's height is fixed by an assumed volume for each oxide, which the added thickness mostly repeats.", "note": "This is one small glass. Its step scatters from glass to glass by 0.6 to 1.2 V, depending on the layer, so only the mean of many is a prediction. A state's shares are as the DFT code divides it among the atoms, and another division would give other shares.", "zero_of_the_shifts": "The blank only adds HfO₂ to HfO₂, which should shift nothing, yet its vacuum step lies 0.26 ± 0.05 V from that of the stack with no layer, for an unknown cause. So the zero of these shifts is unsure by about that much, and those from the blank were mostly more negative than the measured ones.", "threshold_shift_of_all_cells_V": {"mean": -0.377, "standard_error": 0.063, "cells": 125, "mean_from_the_stack_with_no_layer": -0.113}, "r2SCAN": {"vacuum_step_hafnia_less_silica_eV": -1.744, "slab_gap_eV": 1.554, "highest_filled_state_shares": {"O": 0.95, "Si": 0.01, "Hf": 0.04, "Ta": 0.0, "Ce": 0.0}, "lowest_empty_state_shares": {"O": 0.03, "Si": 0.0, "Hf": 0.0, "Ta": 0.0, "Ce": 0.97}, "threshold_shift_V": 0.042, "largest_force_left_eV_per_angstrom": 0.468, "dopants": {"Ce": {"effective_coordination_number": 5.07, "oxygen_bond_angstrom": 2.254, "share_of_its_oxygens_on_Si": 0.1, "share_of_its_oxygens_on_Hf": 0.4}, "Ta": {"effective_coordination_number": 4.99, "oxygen_bond_angstrom": 1.942, "share_of_its_oxygens_on_Si": 0.15, "share_of_its_oxygens_on_Hf": 0.58}}, "Si_O_Si_bridges": 45, "oxygens_on_one_Si": 6, "O_O_bonds": 0}, "structure_from_the_learned_potentials": {"cell_angstrom": [10.5, 10.5, 30.0], "elements": "O O O O O Si Si Si Si O Si Si O O O O O O O O Si Si O O Si Si O O O O Si O O Si Si O O Si O O Si Si Si Si O Si O O O O O O Si Si O O O Si O O O O O Si O O O O O Si O O Hf O Hf Hf Hf Hf O O O O O O O O O O O Hf O O O O O O O O O O O O O O Hf Hf Hf O O O O O Hf Hf Hf O O O O O Hf Hf Hf Hf Hf Hf O Hf O Hf Hf O O O O O Hf Hf O O Hf O O O O O O Ta O O O O O Ta Ce O Ta O O Ce Ta O O O O Ta O O O Ta O", "tags": "011010011110010011100101011000111100001111111011100001110000000000111001221111211121211221222121121212211212212121211212122122221122111121222112111111111111111111111111111", "positions_angstrom": [[1.5, 6.109, 8.773], [9.054, 4.234, 13.167], [0.054, 9.657, 12.037], [9.453, 1.032, 5.446], [8.528, 8.462, 10.663], [4.208, 8.184, 6.452], [9.647, 2.476, 6.241], [8.506, 6.85, 10.912], [9.87, 9.404, 10.596], [4.246, 9.289, 11.095], [7.575, 4.371, 9.731], [3.072, 6.487, 8.64], [7.533, 4.379, 8.143], [8.608, 6.704, 12.497], [8.498, 3.562, 5.828], [2.8, 2.696, 7.766], [2.124, 1.662, 10.041], [0.042, 2.334, 11.844], [6.659, 5.378, 13.657], [9.347, 2.106, 7.804], [7.524, 4.675, 6.556], [8.276, 5.614, 13.658], [7.769, 8.031, 7.885], [2.324, 3.56, 12.033], [6.704, 9.218, 7.915], [0.266, 7.087, 9.1], [7.307, 5.89, 10.32], [3.265, 4.152, 5.681], [8.193, 6.123, 6.172], [9.105, 8.671, 5.645], [1.667, 2.123, 11.569], [6.454, 3.242, 10.012], [9.366, 0.313, 9.917], [6.258, 2.526, 11.454], [9.963, 10.041, 5.958], [0.976, 9.902, 5.438], [5.645, 8.907, 6.73], [2.952, 1.328, 8.63], [5.586, 1.048, 11.2], [2.334, 0.984, 12.545], [5.273, 5.258, 12.847], [3.825, 7.723, 11.461], [9.117, 3.147, 11.943], [2.552, 4.21, 13.522], [9.83, 6.3, 10.141], [2.338, 2.895, 6.209], [7.73, 2.265, 12.14], [3.519, 6.848, 10.133], [4.97, 6.722, 12.121], [3.351, 7.867, 7.805], [0.69, 3.065, 6.077], [9.98, 10.101, 7.58], [4.397, 5.188, 6.319], [5.073, 10.363, 10.171], [6.014, 9.299, 9.382], [3.91, 5.09, 13.701], [5.934, 4.643, 6.116], [2.359, 10.478, 6.053], [3.961, 5.355, 7.888], [3.424, 9.337, 5.632], [2.252, 0.192, 7.686], [2.692, 1.472, 5.459], [4.458, 0.77, 8.894], [8.807, 7.499, 6.778], [10.143, 7.243, 7.641], [4.354, 6.725, 5.704], [0.499, 8.573, 9.73], [5.388, 3.71, 12.199], [8.923, 3.838, 10.473], [9.003, 0.622, 8.362], [7.481, 0.161, 7.932], [0.298, 6.68, 17.022], [3.933, 4.888, 24.133], [5.083, 3.137, 24.558], [8.234, 8.313, 20.441], [5.401, 3.209, 19.099], [0.251, 6.53, 19.098], [0.222, 10.05, 19.161], [10.333, 3.147, 24.562], [1.511, 3.163, 20.877], [4.282, 4.988, 18.882], [1.566, 6.644, 20.857], [2.641, 3.144, 24.508], [6.757, 8.366, 19.045], [5.404, 4.888, 22.744], [7.923, 9.664, 16.088], [1.456, 8.377, 18.99], [5.403, 8.39, 22.741], [10.33, 10.146, 24.557], [3.157, 2.979, 16.747], [7.888, 10.144, 24.507], [7.93, 8.394, 22.55], [5.404, 1.391, 22.739], [6.746, 10.127, 20.843], [2.638, 10.141, 24.504], [1.596, 10.076, 20.916], [2.714, 4.86, 16.472], [2.682, 1.396, 22.549], [6.802, 3.064, 20.767], [2.681, 8.395, 22.545], [4.098, 6.624, 20.679], [5.08, 10.14, 24.554], [5.078, 6.638, 24.556], [3.526, 2.3, 18.626], [1.714, 6.317, 15.655], [1.269, 10.146, 23.031], [2.802, 1.519, 20.418], [7.932, 4.892, 22.552], [10.329, 6.643, 24.558], [3.142, 7.628, 16.01], [7.887, 6.647, 24.507], [0.038, 10.138, 17.093], [6.522, 3.14, 23.032], [8.109, 1.413, 20.353], [1.272, 3.147, 23.033], [5.702, 6.776, 17.323], [5.314, 2.867, 16.95], [7.933, 1.396, 22.551], [4.324, 8.293, 18.93], [7.89, 3.144, 24.509], [2.897, 4.865, 20.447], [3.931, 8.389, 24.13], [9.181, 8.393, 24.135], [8.195, 4.826, 20.415], [6.518, 6.64, 23.033], [9.184, 4.893, 24.136], [2.637, 6.645, 24.5], [3.936, 1.39, 24.133], [9.494, 4.815, 18.836], [0.189, 3.113, 19.142], [6.52, 10.142, 23.032], [0.153, 8.395, 22.745], [4.126, 3.176, 20.773], [4.08, 10.346, 20.269], [6.762, 6.633, 20.846], [6.43, 1.227, 18.876], [9.185, 1.396, 24.136], [2.834, 8.369, 20.423], [0.154, 1.399, 22.745], [2.682, 4.89, 22.547], [1.267, 6.644, 23.029], [5.746, 8.235, 14.866], [6.704, 4.918, 19.014], [0.153, 4.894, 22.743], [5.344, 9.978, 17.223], [9.27, 10.114, 20.575], [0.639, 8.118, 14.589], [5.485, 6.519, 19.249], [0.689, 0.46, 14.526], [3.109, 9.665, 14.182], [8.72, 1.777, 15.764], [0.916, 2.618, 16.929], [2.82, 2.916, 14.518], [3.464, 0.999, 14.285], [6.637, 1.143, 16.155], [2.442, 7.991, 12.323], [10.463, 1.199, 16.069], [1.38, 5.172, 14.031], [1.495, 4.832, 18.99], [9.133, 8.091, 16.215], [1.398, 9.274, 13.378], [9.294, 1.521, 18.718], [9.411, 8.254, 18.715], [3.125, 1.026, 16.096], [9.325, 3.089, 20.705], [4.881, 8.187, 16.369], [5.312, 1.16, 14.364], [8.724, 6.287, 15.049], [9.325, 6.594, 20.651], [5.593, 9.916, 19.196], [1.263, 1.287, 19.152]]}, "structure_after_r2SCAN": {"cell_angstrom": [10.5, 10.5, 30.0], "elements": "O O O O O Si Si Si Si O Si Si O O O O O O O O Si Si O O Si Si O O O O Si O O Si Si O O Si O O Si Si Si Si O Si O O O O O O Si Si O O O Si O O O O O Si O O O O O Si O O Hf O Hf Hf Hf Hf O O O O O O O O O O O Hf O O O O O O O O O O O O O O Hf Hf Hf O O O O O Hf Hf Hf O O O O O Hf Hf Hf Hf Hf Hf O Hf O Hf Hf O O O O O Hf Hf O O Hf O O O O O O Ta O O O O O Ta Ce O Ta O O Ce Ta O O O O Ta O O O Ta O", "tags": "011010011110010011100101011000111100001111111011100001110000000000111001221111211121211221222121121212211212212121211212122122221122111121222112111111111111111111111111111", "positions_angstrom": [[1.5, 6.109, 8.773], [9.044, 4.09, 13.092], [-0.018, 9.47, 12.058], [9.453, 1.032, 5.446], [8.473, 8.374, 10.673], [4.208, 8.184, 6.452], [9.647, 2.476, 6.241], [8.503, 6.764, 10.931], [9.805, 9.332, 10.596], [4.238, 9.23, 11.092], [7.598, 4.282, 9.721], [3.072, 6.487, 8.64], [7.533, 4.379, 8.143], [8.65, 6.602, 12.519], [8.498, 3.562, 5.828], [2.8, 2.696, 7.766], [2.084, 1.508, 10.016], [0.054, 2.186, 11.82], [6.672, 5.294, 13.654], [9.347, 2.106, 7.804], [7.524, 4.675, 6.556], [8.302, 5.454, 13.617], [7.769, 8.031, 7.885], [2.457, 3.262, 11.952], [6.704, 9.218, 7.915], [0.246, 7.057, 9.098], [7.312, 5.764, 10.392], [3.265, 4.152, 5.681], [8.193, 6.123, 6.172], [9.105, 8.671, 5.645], [1.655, 1.894, 11.547], [6.486, 3.134, 9.97], [9.33, 0.26, 9.925], [6.276, 2.44, 11.414], [9.963, 10.041, 5.958], [0.976, 9.902, 5.438], [5.645, 8.907, 6.73], [2.952, 1.328, 8.63], [5.53, 0.997, 11.204], [2.244, 0.712, 12.528], [5.301, 5.188, 12.808], [3.833, 7.649, 11.433], [9.138, 3.006, 11.879], [2.715, 3.838, 13.442], [9.81, 6.242, 10.121], [2.338, 2.895, 6.209], [7.75, 2.122, 12.066], [3.617, 6.776, 10.103], [4.978, 6.675, 12.149], [3.351, 7.867, 7.805], [0.69, 3.065, 6.077], [9.98, 10.101, 7.58], [4.397, 5.188, 6.319], [5.045, 10.32, 10.154], [6.002, 9.276, 9.374], [3.897, 4.966, 13.618], [5.934, 4.643, 6.116], [2.359, 10.478, 6.053], [3.961, 5.355, 7.888], [3.424, 9.337, 5.632], [2.252, 0.192, 7.686], [2.692, 1.472, 5.459], [4.458, 0.77, 8.894], [8.807, 7.499, 6.778], [10.143, 7.243, 7.641], [4.354, 6.725, 5.704], [0.449, 8.542, 9.724], [5.444, 3.649, 12.162], [8.958, 3.716, 10.419], [9.003, 0.622, 8.362], [7.481, 0.161, 7.932], [0.665, 6.075, 16.834], [4.363, 4.112, 23.904], [5.513, 2.36, 24.329], [8.624, 7.574, 20.209], [5.795, 2.45, 18.902], [0.66, 5.758, 18.891], [0.725, 9.189, 18.981], [10.763, 2.37, 24.333], [1.936, 2.426, 20.66], [4.672, 4.223, 18.639], [1.99, 5.86, 20.636], [3.071, 2.368, 24.28], [7.228, 7.691, 18.726], [5.833, 4.112, 22.515], [8.528, 9.556, 16.09], [1.958, 7.558, 18.76], [5.832, 7.613, 22.513], [10.759, 9.369, 24.328], [3.517, 2.486, 16.598], [8.317, 9.368, 24.278], [8.359, 7.617, 22.321], [5.834, 0.615, 22.51], [7.178, 9.356, 20.643], [3.068, 9.365, 24.276], [2.046, 9.27, 20.7], [3.04, 4.381, 16.311], [3.112, 0.62, 22.32], [7.227, 2.324, 20.562], [3.11, 7.619, 22.316], [4.526, 5.849, 20.432], [5.51, 9.364, 24.325], [5.508, 5.862, 24.328], [3.809, 1.653, 18.439], [2.084, 5.844, 15.478], [1.698, 9.37, 22.802], [3.181, 0.76, 20.198], [8.361, 4.116, 22.323], [10.759, 5.866, 24.329], [3.536, 7.204, 15.741], [8.316, 5.87, 24.279], [0.474, 9.384, 17.012], [6.951, 2.364, 22.803], [8.527, 0.678, 20.085], [1.701, 2.37, 22.805], [6.02, 6.047, 17.068], [5.613, 2.261, 16.775], [8.363, 0.619, 22.322], [4.787, 7.558, 18.717], [8.32, 2.368, 24.28], [3.31, 4.082, 20.225], [4.36, 7.613, 23.901], [9.611, 7.617, 23.906], [8.604, 4.07, 20.184], [6.947, 5.864, 22.804], [9.614, 4.116, 23.907], [3.066, 5.869, 24.272], [4.366, 0.614, 23.904], [9.899, 4.089, 18.62], [0.616, 2.389, 18.877], [6.949, 9.365, 22.803], [0.582, 7.619, 22.516], [4.559, 2.407, 20.576], [4.491, 9.604, 20.07], [7.171, 5.912, 20.572], [6.813, 0.521, 18.708], [9.614, 0.619, 23.908], [3.299, 7.584, 20.215], [0.584, 0.623, 22.517], [3.112, 4.114, 22.318], [1.696, 5.868, 22.8], [6.242, 7.978, 14.879], [7.106, 4.144, 18.783], [0.582, 4.118, 22.514], [5.618, 9.407, 17.103], [9.676, 9.411, 20.282], [0.789, 7.68, 14.525], [5.887, 5.734, 18.971], [0.565, -0.039, 14.603], [3.135, 9.342, 14.019], [8.729, 1.535, 15.698], [1.089, 1.919, 16.777], [3.23, 2.556, 14.345], [3.707, 0.614, 14.032], [6.866, 0.532, 15.815], [2.39, 7.821, 12.187], [10.308, 0.599, 16.214], [1.448, 4.611, 14.033], [1.918, 4.063, 18.743], [9.557, 7.644, 16.152], [1.352, 9.024, 13.359], [9.577, 0.89, 18.294], [9.873, 7.5, 18.562], [3.502, 0.598, 15.853], [9.739, 2.299, 20.433], [5.253, 7.618, 16.284], [5.57, 0.643, 14.026], [8.829, 5.987, 15.052], [9.728, 5.84, 20.445], [6.02, 9.208, 19.013], [1.57, 0.53, 19.018]]}, "run_times": ["melt and quench of 2 cells with the learned potential PET-MAD, 64 runs (171 atoms): 2,213 to 5,624 s each on 4 vCPUs (AMD EPYC, Intel Xeon).", "r²SCAN relaxation, 128 runs (171 atoms): 453 to 12,162 s each on 16 vCPUs (AMD EPYC, Intel Xeon).", "HSE06 single point, 4 runs (171 atoms): 829 to 1,451 s each on 16 vCPUs (Intel Xeon)."]}